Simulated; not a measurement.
{"formula": "Sr2NF", "space_group": "Fd-3m", "property": "point defect", "of": {"defect": "N vacancy"}, "method": {"name": "HSE06 supercell at one k-point, with the atoms held where r²SCAN left them after a search in PBEsol, and corrected for its size", "program": "VASP 6.6.1, with our DFT code for the band gap and the permittivities, and pydefect 0.10.1 for the correction", "known_error": "Seven anion vacancies' levels were 0.5 eV from measured ones on average."}, "notes": ["Charges from +3 to +1 were calculated, in a supercell of 64 atoms whose images lie 10.6 Å apart. There, at one mean-value k-point, away from Γ, VASP relaxed five defect structures with PBEsol, and then, with r²SCAN, the best at each charge that the defect held. A relaxation stops, often at its first step in the second functional, once it is predicted to gain under 4 meV more in the first or 8 meV in the second, and that gain is counted. One that runs out of steps may have up to 50 meV left. The size correction (after Kumagai and Oba) uses a static permittivity of 21.", "The remaining notes are on the crystal's structure and ground state.", "The gap in r²SCAN is typically 20 to 30% too narrow, by our tests."], "caution": "Some of these results are doubtful; see the notes after them.", "values": {"host_band_gap_eV": 2.45, "stable_charges": null, "transition_levels": [{"charges": "+2/+1", "above_valence_band_eV": null, "below_conduction_band_eV": null}, {"charges": "+1/0", "above_valence_band_eV": null, "below_conduction_band_eV": null}]}, "structure": {"origin_choice": 2, "cell": {"a": 10.644}, "sites": [["Sr", "32e", 0.2411, 0.2411, 0.2411], ["N", "16c", 0, 0, 0], ["F", "16d", 0.5, 0.5, 0.5]], "relaxed_in": "r²SCAN", "starting_structure": "a calculated one from the Open Quantum Materials Database"}, "ground_state": {"method": "r²SCAN", "program": "our DFT code", "energy_above_hull_meV_per_atom": 0, "magnetic_order": "none"}, "notes_on_the_results": {"notes": ["VASP then ran HSE06 on three of the defect's structures and on the perfect cell, with the atoms held. Those are the states that were stable in r²SCAN or might become so, and the hybrid hasn't tested any other charge. The valence-band top is the perfect cell's highest level, moved by r²SCAN's step from its k-point to the true top, and the gap of 2.4 eV is HSE06's by our DFT code.", "The study in r²SCAN has these doubts. A separate search, for the crystal's doping limits, found this defect lower, with a formation energy at the valence-band top of 5.85 eV at a charge of −2. So which charges are stable isn't settled, nor is any level or energy that this undercuts. With the Fermi level at the valence-band top, F on N's site and a distant vacancy of F together cost 1.0 eV less, so there this vacancy may turn into such a pair. The hybrid ran only on its structures, so a level beside a charge of +1, 0 and −2 isn't settled here either.", "As the Fermi level rises through the gap, the defect's charge seems to go from +2 to +1, then 0. (+2/+1) isn't settled, and came out 1.18 eV above the valence-band top and 1.26 eV below the conduction-band bottom. (+1/0) is shallow: no supercell had that charge, and a hydrogen-like model with a calculated band mass of 0.41 free-electron masses binds it by roughly 0.013 eV. No negative state was found to be stable in the gap.", "Counting from the valence-band top, the study from r²SCAN's energies, in the same gap, has (+3/+2) at 0.10 eV; (+2/+1) at 1.31 eV; (+1/0) shallow, about 0.013 eV from the conduction-band bottom by a hydrogen-like model. Not all of that study's levels are settled.", "At a charge of +2, with one unpaired electron and 68% of the atoms' spin on six Sr, its 6 nearest Sr (at first 2.57 Å away) move about 0.2 Å outwards. At a charge of +1, its 6 nearest Sr (at first 2.57 Å away) move about 0.15 Å outwards.", "No run was made at a charge of 0, so a deeper state there isn't ruled out. No run was made at a negative charge, since the search stops where PBEsol shows no level of the defect's own for more electrons, so such a state isn't ruled out. No search was made for a distortion that traps its electron on the host's atoms, and one so light is taken to stay free.", "HSE06 often makes so wide a gap too narrow, by a few tenths of an eV or, in the widest, by over 2 eV, so levels may lie further from one edge or both than is given, and one just inside the true gap may be missed.", "Another form of this crystal is 2 meV per atom lower, so this one may be unstable to a distortion that this supercell can't hold."]}, "run_times": {"this_property": ["Our DFT code, r²SCAN single point (16 atoms, 3×3×3 k-mesh): 6 s on 4 vCPUs (AMD EPYC).", "Our DFT code, HSE06 single point with band energies (16 atoms, 3×3×3 k-mesh, bands at 2 k-points): 37 s on 16 vCPUs (AMD EPYC).", "Our DFT code, r²SCAN single point with band energies (16 atoms, 4×4×4 k-mesh, bands at 4 k-points): 9 s on 4 vCPUs (AMD EPYC).", "Our DFT code, r²SCAN DFPT Γ-point phonons, permittivity and Born charges with their ground state (16 atoms, 4×4×4 k-mesh, further k-points of its own for the field's response): 23 s on 16 vCPUs (AMD EPYC).", "pydefect, finite-size charge corrections, 11 runs: 2 to 3 s each on 4 vCPUs, summing to 26 s.", "Its runs, timed or not, include those on the perfect crystal, and the semilocal search for the defect's structures."]}}